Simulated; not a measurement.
{"formula": "Rh5Ir2Pt", "space_group": "I4/mmm", "property": "orbital make-up of the electronic states", "method": {"name": "r²SCAN, with Löwdin's projections of the states", "program": "our DFT code", "known_error": "In our tests on 61 crystals, our DFT code and VASP agreed within 0.05 eV on a centre and 1 point on a share nine times in ten, but another choice of orbitals often changes a share by 10 to 60% of itself, and typically moves a centre by 0.1 eV, or by 0.3 for an early metal's d and 0.7 for a metal's p."}, "notes": ["Our DFT code projects the states on free atoms' orbitals, made orthogonal by Löwdin's method, and our own script averages over energy, so counts and shares are approximate.", "A shell's centre is the mean energy of the middle 80% of its filled states, over all its element's atoms, and its marks are the means around their 10% and 90% points. Its count includes its share of the bonds, so a formally empty shell has one too.", "Energies are from the Fermi level, and states are counted down to −12 eV. A shell may have gaps between its marks, so its centre is a mean and needn't be a level. Weight in a distant band can pull a mark far out, and the centre too.", "Densities of states are of both spins, and are converged to about 5%, except beside narrow peaks and in dips. Those at the Fermi level are averaged over about 0.1 eV, so beside a steep edge they take in its tail.", "The rest of the states lies in shells that aren't named, such as most elements' outer s, or in no orbital, as between the atoms. Most metals' empty p shells aren't projected on, so their neighbours' counts and shares take in part of that weight.", "These states are calculated without spin–orbit coupling, which would split Ir 5d and Pt 5d."], "values": {"filled_shells": {"Rh 4d": {"electrons_per_atom": 8.2, "centre_eV": -3.13, "lower_mark_eV": -5.9, "upper_mark_eV": -0.7}, "Ir 5d": {"electrons_per_atom": 7.8, "centre_eV": -3.9, "lower_mark_eV": -6.4, "upper_mark_eV": -0.9}, "Pt 5d": {"electrons_per_atom": 8.8, "centre_eV": -3.87, "lower_mark_eV": -5.9, "upper_mark_eV": -1.0}}, "states_at_the_fermi_level_per_eV_per_atom": 1.11, "mean_states_per_eV_per_atom_in_ranges_from_the_fermi_level": {"−1.5 to 0 eV": 1.16, "−0.3 to 0 eV": 1.1, "0 to 0.3 eV": 1.17, "0 to 1.5 eV": 1.02}, "shares_at_the_fermi_level_percent": {"Rh 4d": 65, "Ir 5d": 21, "Pt 5d": 9, "the rest": 5}, "states_at_the_fermi_level_per_eV_per_atom_of_its_element": {"Rh 4d": 1.16, "Ir 5d": 0.93, "Pt 5d": 0.8}}, "structure": {"cell": {"a": 3.825, "c": 15.341}, "sites": [["Rh", "2a", 0, 0, 0], ["Rh", "8g", 0, 0.5, 0.1276], ["Ir", "4e", 0, 0, 0.2506], ["Pt", "2b", 0, 0, 0.5]], "relaxed_in": "r²SCAN", "starting_structure": "a calculated one from the Alexandria database"}, "ground_state": {"method": "r²SCAN", "program": "our DFT code", "energy_above_hull_meV_per_atom": 1, "magnetic_order": "none"}, "notes_on_the_results": {"notes": ["Within 1.5 eV of the Fermi level the density of states, per eV and atom and averaged over about 0.1 eV, is highest (1.76) at +0.50 eV. Within 1.5 eV of the Fermi level it is lowest (0.26) at the upper end of that range."]}, "run_times": {"this_property": ["Our DFT code, r²SCAN single point with density of states (8 atoms, 10×10×10 k-mesh, 18×18×18 k-mesh for the density of states): 24 s on 16 vCPUs (AMD EPYC)."]}}